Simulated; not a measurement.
{"formula": "Na2AgUSe4", "space_group": "P2/m", "property": "plasma frequency and Fermi velocity", "method": {"name": "r²SCAN+rVV10", "program": "The DFT code and BoltzTraP2 26.3.1", "known_error": "In our tests on 28 metals, its plasma frequencies missed the measured ones by 13% in the median and were mostly too high, most of all in the magnets Fe and FeSn, at 1.7 and 2.6 times the measured."}, "notes": ["BoltzTraP2 interpolated the bands from 420 irreducible k-points. The sums over the Fermi surface are at 300 K, without spin–orbit coupling. The plasma frequency is Drude's, unscreened. All electrons are taken to have one mean free path λ, which isn't calculated. Correlations that make electrons heavier are left out.", "In reality an actinide's 5f bands are much changed by spin–orbit coupling and by correlation, which are left out, so these figures are only a rough guide wherever those bands reach the Fermi level.", "These are the figures of the magnetic order that is given, and can change much with that order.", "The remaining notes are on the crystal's structure and ground state.", "A partly filled 5f shell has several states in r²SCAN, and a calculation can end in one that is up to 0.1 eV per atom above the lowest, with another gap and another ranking of the magnetic orders.", "The ground state's moments on uranium are the spins alone, without the orbital moments that spin–orbit coupling brings. The real moments on uranium, and their order, may be quite different, or they may vanish.", "r²SCAN puts the filled 5f levels of uranium too high and the empty ones too low, which can close a gap.", "r²SCAN+rVV10 can give a metal moments that are too large, or that the real one lacks, and can choose the wrong order."], "caution": "The crystal's structure or ground state is in some doubt; see the notes after the results.", "values": {"plasma_frequency_eV": 1.2, "rms_fermi_velocity_1e5_m_per_s": 1.7, "resistivity_times_mean_free_path_1e-16_ohm_m2": 65.7, "lowest_plasma_frequency_eV": 0.36, "highest_plasma_frequency_eV": 1.49, "resistivity_times_mean_free_path_along_best_axis_1e-16_ohm_m2": 44.4, "resistivity_times_mean_free_path_along_worst_axis_1e-16_ohm_m2": 544}, "structure": {"cell": {"a": 6.658, "b": 4.176, "c": 7.309, "beta": 108.07}, "sites": [["Na", "1a", 0, 0, 0], ["Na", "1e", 0.5, 0.5, 0], ["Ag", "1f", 0, 0.5, 0.5], ["U", "1g", 0.5, 0, 0.5], ["Se", "2m", 0.2574, 0, 0.7356], ["Se", "2n", 0.2574, 0.5, 0.2722]], "relaxed_in": "r²SCAN+rVV10", "starting_structure": "a calculated one from the Alexandria database"}, "ground_state": {"method": "r²SCAN+rVV10", "program": "dft", "energy_above_hull_meV_per_atom": 39, "magnetic_order": "antiferromagnetic", "kind_of_order_is_decided_in_this_method": false}, "notes_on_the_results": {"notes": ["The plasma frequency is 1.49 eV along a, 1.41 along b and 0.36 normal to the ab plane, with a root mean square of 1.20. On their own k-mesh, these sums have 0.46 states per eV and atom at the Fermi level.", "The resistivity times λ is 44.4 × 10⁻¹⁶ Ω m² along b, 46.9 along a and 544 normal to the ab plane, with a harmonic mean of 65.7.", "The remaining notes are on the crystal's structure and ground state.", "The magnetic order is undecided, since the lowest states are too close to rank with confidence."]}, "run_times": {"this_property": ["r²SCAN+rVV10 single point with band energies, 5 runs (16 atoms, 240 k-points, spin-polarised): from 72 s (bands at 65 k-points) to 3.7 min (bands at 320 k-points) on 16 vCPUs (Intel Xeon), summing to 13 min.", "BoltzTraP2, band interpolation and Boltzmann transport, 3 runs (16 atoms, 10 bands): from 3 s (65 irreducible k-points) to 3 s (420 irreducible k-points) on 4 vCPUs (AMD EPYC), summing to 9 s.", "Together these used 3.6 vCPU-hours."]}}